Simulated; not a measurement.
{"formula": "V5Mn", "space_group": "C2/m", "property": "Bader charges", "method": {"name": "r²SCAN, with Bader's analysis of the density", "program": "our DFT code", "known_error": "In our tests on over 100 crystals, our DFT code's and VASP's mean charges of an element differed by 0.01 e in the median, and by about 0.3 e at most, in perchlorates, where our DFT code's match a calculation with all the electrons."}, "notes": ["Sites are numbered by element in the order of the structure's list, and are given only where an element's atoms differ by 0.05 e or more.", "A Bader charge is not an oxidation state: in a salt it's usually smaller, and in an alloy it also counts how the atoms share the space.", "Our own script averages the atoms' charges, and gives any maximum of the density on a bond between two like atoms of a non-metal or metalloid to those atoms.", "Electrons between the atoms, as in an electride, count as an atom's unless the density has a maximum there."], "caution": "The crystal's structure or ground state is in some doubt; see the notes after the results.", "structure": {"cell": {"a": 9.44, "b": 2.93, "c": 5.915, "beta": 110.48}, "sites": [["V", "2a", 0, 0, 0], ["V", "4i", 0.3371, 0, 0.1761], ["V", "4i", 0.3371, 0, 0.6649], ["Mn", "2c", 0, 0, 0.5]], "relaxed_in": "r²SCAN", "starting_structure": "a calculated one from the Alexandria database"}, "values": {"mean_charges_e": {"V": 0.19, "Mn": -0.96}, "charges_of_unlike_sites_e": {"V1": 0.08, "V2": 0.22, "V3": 0.22}, "mean_basin_volumes_Å3": {"V": 12.4, "Mn": 14.9}}, "ground_state": {"method": "r²SCAN", "program": "our DFT code", "energy_above_hull_meV_per_atom": 15, "magnetic_order": "antiferromagnetic", "kind_of_order_is_decided_in_this_method": false}, "notes_on_the_results": {"notes": ["The remaining notes are on the crystal's structure and ground state.", "The magnetic order is undecided, since the lowest states are too close to rank with confidence. Only some starts reach its moments, and DFT often gives such a metal moments that the real one lacks, so this one's may not be real."]}, "run_times": {"this_property": ["Our DFT code, r²SCAN single point with Bader charges (12 atoms, 576 k-points, spin-polarised): 59 s on 16 vCPUs (AMD EPYC)."]}}